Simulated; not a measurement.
{"formula": "Tl2MgHfO6", "space_group": "R3", "property": "refractive index and optical absorption", "method": {"name": "r²SCAN by independent particles, moved to HSE06's gap, without excitons, local fields, phonons or spin–orbit coupling", "program": "dft", "known_error": "In our tests on 54 crystals with direct gaps over 1.2 eV, it missed the refractive index measured below the gap by 3% on average, while Abbe numbers were about a quarter too high, and absorption near the edge was often only half the measured."}, "notes": ["If p, d or f levels of Tl form a band edge, spin–orbit coupling mixes them, which can brighten a weak or forbidden transition, though not one that parity forbids, and can shrink the spread between polarisations.", "The onsets share the error of HSE06's gap. In our tests on 150 semiconductors to which it gave 1 to 4 eV, HSE06 missed the measured gap by 0.3 eV on average, and was up to about 1 eV too narrow in ionic ones.", "The remaining notes are on the crystal's structure and ground state.", "The gap in r²SCAN is typically 20 to 30% too narrow, by our tests."], "values": {"refractive_index_at_long_wavelengths": 2.23, "electronic_permittivity": 4.95, "refractive_index_at_589_nm": 2.36, "refractive_index_at_589_nm_by_polarisation": {"across c": 2.42, "along c": 2.24}, "birefringence_at_long_wavelengths": 0.149, "birefringence_at_589_nm": 0.175, "abbe_number": null, "onset_of_direct_absorption_at_1_per_μm_eV": 2.69, "onset_above_band_gap_eV": 0.34, "onset_of_direct_absorption_at_10_per_μm_eV": 3.2, "direct_absorption_at_589_nm_per_μm": 0, "efficiency_of_an_ideal_solar_cell_0.5_μm_thick_by_direct_absorption_percent": 10.5}, "structure": {"cell": {"a": 5.512, "c": 14.432}, "sites": [["Tl", "3a", 0, 0, 0], ["Tl", "3a", 0, 0, 0.4928], ["Mg", "3a", 0, 0, 0.7183], ["Hf", "3a", 0, 0, 0.2212], ["O", "9b", 0.0552, 0.3479, 0.2907], ["O", "9b", 0.0588, 0.7053, 0.7907]], "relaxed_in": "r²SCAN", "starting_structure": "a calculated one from the Alexandria database"}, "ground_state": {"method": "r²SCAN", "program": "dft", "energy_above_hull_meV_per_atom": 58, "magnetic_order": "none"}, "notes_on_the_results": {"notes": ["Every transition is moved up by 0.86 eV, which makes the least direct gap 2.36 eV, as in HSE06. That is also its band gap, to within 0.02 eV.", "The transition across r²SCAN's least direct gap, at Γ, is weak: its Kane energy 2|p|²/m is 0.33 eV, as a mean over polarisations (0.49 across c and 0.00 along c). That is summed over the 2 transitions within about 0.03 eV of the lowest. The first transition at that point whose mean Kane energy is 1 eV or more lies 0.38 eV higher.", "Direct absorption that is under 1 per μm, but can still matter in a thick piece, begins at the least direct gap of 2.36 eV.", "Some polarisation reaches 1 per μm at 2.59 eV, and at 2.71 eV all of them do, a spread of 0.12 eV. By axis, it is first reached at 2.59 eV across c and 2.71 eV along c.", "Up to 9 eV, the mean ε₂, smoothed by 0.1 eV, has peaks of 5.9 at 5.0 eV and 5.2 at 7.9 eV.", "The mean index rises by 0.1530 from 656 to 486 nm, for an Abbe number of 8.9, which doesn't count, since the crystal absorbs at or near those wavelengths.", "Sunlight (AM1.5G) offers 8.2 mA/cm² above the band gap of 2.35 eV, of which a film 500 nm thick on a mirror, with no reflection at its front, absorbs 5.6. With only the radiative loss of a perfect absorber with that gap, a film's efficiency would be 10.5%."]}, "run_times": {"this_property": ["HSE06 single point with band energies (10 atoms, 5×5×5 k-mesh, bands at 4 k-points): 53 s on 16 vCPUs (Intel Xeon).", "r²SCAN single point with independent-particle optics (10 atoms, 5×5×5 k-mesh, 83 bands, k·p interpolation between the k-points): 44 s on 4 vCPUs (Intel Xeon).", "r²SCAN single point with independent-particle optics (10 atoms, 5×5×5 k-mesh, 1 k-point for the optics, 19 empty bands): 17 s on 4 vCPUs (Intel Xeon).", "Together these used 18 vCPU-minutes."]}}